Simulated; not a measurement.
{"case": "Tl in place of Ge or Si at the interface of Si₀.₅Ge₀.₅ on Si(001)", "method": "The results below are calculated by density functional theory, and not measured. Each follows the name of its functional. The learned potential PET-MAD relaxed 182 starting structures. From its lowest and displacements of the best, r²SCAN in our DFT code (PAW, 500 eV, Gaussian smearing of 0.1 eV) relaxed 23 to 0.02 eV/Å on a shifted 3×3 k-mesh, and gave the listed sites' values on 7×7. The cell keeps the clean superlattice's size. HSE06, also in our DFT code, ran on the whole cell at r²SCAN's structures. Its value is its difference from r²SCAN on 3×3, added to r²SCAN's. Taking that on 2×2 instead moves the energies and shifts that are given by up to 0.01 eV. Band edges are the bulk crystal's in the same functional, placed in the cell by the potential at its atoms. For the lower density, only each region's lowest site, and any undistorted rival of a distorted one, were relaxed again by r²SCAN in a wider cell, with spin where they had it and values on 4×4. The meshes leave a change of under about 0.03 eV between the densities unresolved. A site has spin only where a moment is given. Nothing has spin–orbit coupling.", "check_against_measurements": "Eight partition energies, of B, P and As between Si or Ge and SiGe and of Be and Zn at junctions on GaAs and InP, were compared with values worked out from measured concentrations, after scaling to the measured alloy where that differed. r²SCAN had the preferred side right in all eight and missed them by 0.05 eV (root mean square), and HSE06 by 0.07 eV, against 0.12 eV for guessing no preference. Arsenic was tested only against Ge, and the values on Si are means over two ordered alloys, of which that with 25% Ge gave P no preference. No measurement tested the segregation energies to the interface itself, the shifts, the offsets, any interstitial, any other dopant or host, or any other sort of junction.", "numerical_checks": "In 13 cases at such junctions, r²SCAN single points in VASP came within 0.02 eV of our DFT code's for one segregation energy each and any shift, and a finer k-mesh moved those by up to 0.02 eV. A longer search found no lower site for that energy. In eight more, with Li, Na, Cu, Br, Tl, Pb, Sc and Cd, r²SCAN in VASP came within 0.03 eV.", "limits": "This is one ordered interface at 0 K, with one dopant atom in each cell. It has no steps, dislocations, vacancies, clusters or second phases, which can dominate a real sample, and nothing tests whether so much of the dopant would dissolve.", "interface": "Calculated figures here are r²SCAN's, unless another method is named. The cell is a coherent (001) superlattice of 27 Å of Si and 28 Å of Si₀.₅Ge₀.₅, in the diamond structure, at r²SCAN's lattice constant of Si (a = 5.444 Å). The Si₀.₅Ge₀.₅ is compressed by 1.9% in the plane. The Si₀.₅Ge₀.₅ is an ordered stand-in for the random alloy, in which every atom has two Ge and two Si neighbours. The atoms and the period were relaxed in r²SCAN from the ideal lattice's sites. No intermixed or stepped interface was tried, and there are no dislocations.", "definitions": "The segregation energy is that of the cell with Tl on the lowest site found at the interface, less that with it on the lowest found in one side's interior, both in place of Ge or Si. It is negative where the dopant prefers the interface, which reaches from about 3.6 Å under the boundary to 2.8 Å over it. The boundary is the height at which Si, below, meets Si₀.₅Ge₀.₅. The energies in sites count from that lowest site at the interface. Every cell is neutral and has one dopant, so in an interior too the dopants form a sheet. Its carriers can pass to the other side, 1 to 2 nm away, so that reference isn't a bulk crystal's at a set Fermi level. The shift is the rise that the dopant gives to the bands of Si₀.₅Ge₀.₅ against those of Si, from the electrostatic potential at each side's deep atoms, followed along its slope to the boundary. Only one of the cell's two interfaces is doped. An offset is the edge of Si₀.₅Ge₀.₅ less that of Si. Tl was also tried as an interstitial, with DFT only where the potential put that near the lowest. Sites that replace different atoms are compared at the chemical potentials that the crystals Si and SiGe set.", "warnings": ["The alloy is one ordered arrangement. In r²SCAN two such alloys on Si departed from a steady trend with Ge by about 0.1 eV in the conduction offset and 0.06 eV in donors' energies, so smaller values needn't have a random alloy's sign."], "dopant_density_in_1e14_per_cm2": 1.69, "segregation_energy_eV": {"from the interior of Si": {"r2SCAN": -0.24, "HSE06": -0.29}, "from the interior of Si₀.₅Ge₀.₅": {"r2SCAN": 0.05, "HSE06": 0.06}}, "band_offset_shift_eV": {"r2SCAN": null, "HSE06": null}, "lowest_site_at_the_interface": {"relaxed_in": "r2SCAN", "place": "the second atomic layer of Si₀.₅Ge₀.₅", "sort": "in place of Si", "height_over_the_boundary_A": 2.1, "neighbours": "2 Si at 2.53 to 2.55 Å and 2 Ge at 2.58 to 2.61 Å", "replaces_atom": 87}, "partition_energy_eV": {"inside Si₀.₅Ge₀.₅ less inside Si": {"r2SCAN": -0.29, "HSE06": -0.35}}, "band_offsets_eV": {"r2SCAN": {"clean": {"valence": 0.33, "conduction": 0.1}}, "HSE06": {"clean": {"valence": 0.38, "conduction": 0.08}}}, "at_a_lower_density_in_r2SCAN": {"dopant_density_in_1e14_per_cm2": 0.84, "segregation_energy_eV": {"from the interior of Si": -0.2, "from the interior of Si₀.₅Ge₀.₅": 0.07}, "band_offset_shift_eV": null, "neighbours_at_the_interface": "2 Si at 2.53 Å and 2 Ge at 2.58 to 2.59 Å"}, "sites": [{"relaxed_in": "r2SCAN", "place": "the interior of Si", "sort": "in place of Si", "height_over_the_boundary_A": -14.3, "neighbours": "4 Si at 2.55 Å", "replaces_atom": 37, "counts_as_the_interface": false, "energy_eV": {"r2SCAN": 0.24, "HSE06": 0.29}}, {"relaxed_in": "r2SCAN", "place": "the sixth atomic layer of Si", "sort": "in place of Si", "height_over_the_boundary_A": -7.5, "neighbours": "4 Si at 2.55 to 2.56 Å", "replaces_atom": 57, "counts_as_the_interface": false, "energy_eV": {"r2SCAN": 0.24}}, {"relaxed_in": "r2SCAN", "place": "the third atomic layer of Si", "sort": "in place of Si", "height_over_the_boundary_A": -3.4, "neighbours": "4 Si at 2.54 to 2.56 Å", "replaces_atom": 71, "counts_as_the_interface": true, "energy_eV": {"r2SCAN": 0.18}, "band_offset_shift_eV": {"r2SCAN": null}}, {"relaxed_in": "r2SCAN", "place": "the first atomic layer of Si", "sort": "in place of Si", "height_over_the_boundary_A": -0.7, "neighbours": "3 Si at 2.51 to 2.57 Å and 1 Ge at 2.65 Å", "replaces_atom": 77, "counts_as_the_interface": true, "energy_eV": {"r2SCAN": 0.11}, "band_offset_shift_eV": {"r2SCAN": null}}, {"relaxed_in": "r2SCAN", "place": "the first atomic layer of Si₀.₅Ge₀.₅", "sort": "in place of Si", "height_over_the_boundary_A": 0.7, "neighbours": "3 Si at 2.51 to 2.57 Å and 1 Ge at 2.64 Å", "replaces_atom": 83, "counts_as_the_interface": true, "energy_eV": {"r2SCAN": 0.1}, "band_offset_shift_eV": {"r2SCAN": null}}, {"relaxed_in": "r2SCAN", "place": "the second atomic layer of Si₀.₅Ge₀.₅", "sort": "in place of Ge", "height_over_the_boundary_A": 2.1, "neighbours": "2 Si at 2.53 to 2.55 Å and 2 Ge at 2.58 to 2.61 Å", "replaces_atom": 85, "counts_as_the_interface": true, "energy_eV": {"r2SCAN": 0.06, "HSE06": 0.08}, "band_offset_shift_eV": {"r2SCAN": null, "HSE06": null}}, {"relaxed_in": "r2SCAN", "place": "the second atomic layer of Si₀.₅Ge₀.₅", "sort": "in place of Si", "height_over_the_boundary_A": 2.1, "neighbours": "2 Si at 2.53 to 2.55 Å and 2 Ge at 2.58 to 2.61 Å", "replaces_atom": 87, "counts_as_the_interface": true, "energy_eV": {"r2SCAN": 0.0, "HSE06": 0.0}, "band_offset_shift_eV": {"r2SCAN": null, "HSE06": null}}, {"relaxed_in": "r2SCAN", "place": "the interior of Si₀.₅Ge₀.₅", "sort": "in place of Ge", "height_over_the_boundary_A": 13.3, "neighbours": "2 Si at 2.53 Å and 2 Ge at 2.59 Å", "replaces_atom": 117, "counts_as_the_interface": false, "energy_eV": {"r2SCAN": 0.05}}, {"relaxed_in": "r2SCAN", "place": "the interior of Si₀.₅Ge₀.₅", "sort": "in place of Si", "height_over_the_boundary_A": 13.3, "neighbours": "2 Si at 2.53 to 2.54 Å and 2 Ge at 2.59 to 2.60 Å", "replaces_atom": 119, "counts_as_the_interface": false, "energy_eV": {"r2SCAN": -0.05, "HSE06": -0.06}}], "change_in_an_electrons_potential_energy": {"about": "In r²SCAN, with the dopant on that lowest site: the median over the other atoms in slices of 4 Å, against the deep atoms of Si.", "height_over_the_boundary_A": [-26, -22, -18, -14, -10, -6, -2, 2, 6, 11, 14, 18, 22, 26], "eV": [-0.02, -0.01, -0.01, 0.0, 0.0, 0.01, 0.01, -0.05, -0.03, -0.03, -0.04, -0.03, -0.03, -0.02]}, "why_null": ["For r²SCAN's shift, HSE06's shift, the lower density's shift and a shift in sites: the doped cell has a partly filled band or bent bands, so that the shift depends on where it's read."], "structures": {"about": "Cartesian positions in Å, both relaxed in r²SCAN. The doped one has the lowest site at the interface, and began from PET-MAD's relaxed structure. Atoms count from 1.", "cell": [[7.6995, 0.0, 0.0], [0.0, 7.6995, 0.0], [0.0, 0.0, 55.3415]], "boundary_z": 27.25, "clean": ["Si 0.008 -0.029 0.707", "Si 3.858 3.821 0.707", "Si 3.843 0.025 0.694", "Si -0.007 3.874 0.694", "Si 1.928 0.006 2.065", "Si 5.778 3.856 2.066", "Si 5.772 -0.008 2.053", "Si 1.922 3.841 2.052", "Si 1.918 1.927 3.427", "Si 5.767 5.777 3.427", "Si 1.932 5.771 3.414", "Si 5.782 1.921 3.414", "Si 3.852 1.925 4.776", "Si 0.003 5.775 4.775", "Si 3.846 5.772 4.788", "Si -0.003 1.922 4.788", "Si 0.001 -0.004 6.144", "Si 3.850 3.846 6.144", "Si 3.849 0.001 6.142", "Si -0.001 3.851 6.142", "Si 1.925 0.000 7.505", "Si 5.775 3.850 7.505", "Si 5.774 -0.003 7.503", "Si 1.924 3.847 7.503", "Si 1.923 1.924 8.866", "Si 5.773 5.774 8.866", "Si 1.926 5.773 8.864", "Si 5.775 1.923 8.864", "Si 3.850 1.924 10.226", "Si 0.000 5.773 10.226", "Si 3.849 5.773 10.227", "Si -0.001 1.924 10.227", "Si -0.001 -0.002 11.588", "Si 3.850 3.848 11.588", "Si 3.849 -0.001 11.588", "Si 0.000 3.849 11.588", "Si 1.924 -0.001 12.949", "Si 5.774 3.849 12.949", "Si 5.774 -0.001 12.949", "Si 1.925 3.848 12.949", "Si 1.925 1.923 14.311", "Si 5.774 5.773 14.311", "Si 1.924 5.774 14.310", "Si 5.774 1.924 14.310", "Si 3.849 1.923 15.672", "Si 0.000 5.773 15.672", "Si 3.849 5.774 15.672", "Si 0.000 1.924 15.672", "Si -0.001 -0.001 17.032", "Si 3.849 3.849 17.032", "Si 3.850 -0.002 17.034", "Si 0.000 3.848 17.034", "Si 1.923 -0.001 18.394", "Si 5.773 3.849 18.393", "Si 5.775 0.000 18.395", "Si 1.925 3.849 18.395", "Si 1.925 1.923 19.755", "Si 5.775 5.773 19.755", "Si 1.924 5.775 19.757", "Si 5.774 1.925 19.757", "Si 3.849 1.922 21.118", "Si -0.001 5.772 21.118", "Si 3.851 5.778 21.116", "Si 0.001 1.928 21.116", "Si -0.003 0.002 22.472", "Si 3.847 3.852 22.472", "Si 3.852 -0.001 22.485", "Si 0.003 3.849 22.485", "Si 1.917 -0.001 23.833", "Si 5.768 3.848 23.833", "Si 5.782 0.004 23.846", "Si 1.932 3.854 23.846", "Si 1.929 1.919 25.195", "Si 5.779 5.769 25.195", "Si 1.922 5.784 25.208", "Si 5.772 1.934 25.208", "Si 3.844 1.901 26.567", "Si -0.007 5.751 26.567", "Si 3.858 5.804 26.553", "Si 0.008 1.955 26.553", "Ge -0.032 0.011 27.934", "Ge 3.818 3.860 27.934", "Si 3.875 -0.005 27.949", "Si 0.025 3.845 27.950", "Ge 1.940 -0.030 29.343", "Ge 5.789 3.819 29.343", "Si 5.756 0.026 29.358", "Si 1.906 3.877 29.358", "Ge 1.954 1.942 30.748", "Ge 5.804 5.792 30.748", "Si 1.897 5.758 30.763", "Si 5.746 1.907 30.763", "Si 3.866 1.905 32.169", "Si 0.016 5.754 32.169", "Ge 3.832 5.799 32.154", "Ge -0.018 1.949 32.154", "Ge -0.024 -0.017 33.567", "Ge 3.826 3.833 33.566", "Si 3.870 0.018 33.569", "Si 0.020 3.867 33.569", "Ge 1.945 -0.023 34.973", "Ge 5.794 3.827 34.972", "Si 5.754 0.022 34.976", "Si 1.905 3.871 34.975", "Ge 1.948 1.946 36.379", "Ge 5.797 5.796 36.379", "Si 1.903 5.756 36.381", "Si 5.753 1.907 36.381", "Si 3.869 1.906 37.788", "Si 0.018 5.756 37.787", "Ge 3.828 5.797 37.785", "Ge -0.021 1.948 37.785", "Ge -0.023 -0.020 39.192", "Ge 3.827 3.830 39.192", "Si 3.869 0.020 39.192", "Si 0.019 3.870 39.192", "Ge 1.945 -0.021 40.598", "Ge 5.796 3.829 40.598", "Si 5.754 0.021 40.598", "Si 1.904 3.871 40.598", "Ge 1.945 1.948 42.004", "Ge 5.796 5.797 42.004", "Si 1.904 5.756 42.004", "Si 5.754 1.906 42.004", "Si 3.869 1.907 43.410", "Si 0.019 5.756 43.410", "Ge 3.827 5.797 43.410", "Ge -0.023 1.947 43.411", "Ge -0.022 -0.021 44.818", "Ge 3.828 3.829 44.817", "Si 3.868 0.021 44.815", "Si 0.018 3.871 44.815", "Ge 1.948 -0.020 46.224", "Ge 5.796 3.830 46.224", "Si 5.752 0.021 46.221", "Si 1.903 3.870 46.221", "Ge 1.945 1.949 47.629", "Ge 5.793 5.799 47.630", "Si 1.904 5.755 47.627", "Si 5.754 1.905 47.627", "Si 3.870 1.909 49.033", "Si 0.019 5.759 49.032", "Ge 3.825 5.792 49.036", "Ge -0.024 1.943 49.036", "Ge -0.018 -0.023 50.448", "Ge 3.832 3.826 50.448", "Si 3.865 0.022 50.433", "Si 0.016 3.872 50.433", "Ge 1.954 -0.016 51.854", "Ge 5.804 3.833 51.854", "Si 5.746 0.018 51.839", "Si 1.897 3.869 51.839", "Ge 1.939 1.957 53.259", "Ge 5.790 5.806 53.259", "Si 1.906 5.749 53.245", "Si 5.756 1.899 53.244", "Si 3.875 1.930 54.652", "Si 0.025 5.780 54.653", "Ge 3.818 5.765 54.668", "Ge -0.032 1.915 54.668"], "doped": ["Si -0.019 0.010 0.662", "Si 3.831 3.860 0.662", "Si 3.816 0.064 0.648", "Si -0.034 3.914 0.648", "Si 1.901 0.045 2.015", "Si 5.751 3.894 2.015", "Si 5.745 0.029 2.002", "Si 1.895 3.879 2.002", "Si 1.890 1.965 3.373", "Si 5.739 5.815 3.373", "Si 1.904 5.808 3.359", "Si 5.754 1.959 3.359", "Si 3.825 1.962 4.716", "Si -0.025 5.811 4.716", "Si 3.818 5.809 4.729", "Si -0.031 1.959 4.729", "Si -0.028 0.032 6.081", "Si 3.822 3.882 6.081", "Si 3.820 0.038 6.079", "Si -0.030 3.888 6.079", "Si 1.896 0.035 7.438", "Si 5.746 3.885 7.438", "Si 5.745 0.033 7.435", "Si 1.895 3.883 7.436", "Si 1.894 1.959 8.795", "Si 5.744 5.809 8.794", "Si 1.896 5.808 8.793", "Si 5.746 1.958 8.792", "Si 3.821 1.958 10.149", "Si -0.030 5.808 10.149", "Si 3.820 5.808 10.151", "Si -0.031 1.958 10.151", "Si -0.031 0.033 11.508", "Si 3.820 3.883 11.506", "Si 3.819 0.034 11.508", "Si -0.032 3.883 11.506", "Si 1.894 0.033 12.864", "Si 5.744 3.882 12.864", "Si 5.744 0.032 12.866", "Si 1.894 3.882 12.861", "Si 1.893 1.959 14.219", "Si 5.743 5.806 14.223", "Si 1.893 5.805 14.219", "Si 5.743 1.958 14.223", "Si 3.816 1.958 15.578", "Si -0.030 5.803 15.578", "Si 3.816 5.804 15.578", "Si -0.030 1.958 15.578", "Si -0.029 0.031 16.930", "Si 3.816 3.881 16.937", "Si 3.814 0.031 16.931", "Si -0.030 3.881 16.939", "Si 1.892 0.030 18.293", "Si 5.741 3.879 18.293", "Si 5.743 0.030 18.278", "Si 1.894 3.880 18.301", "Si 1.893 1.951 19.655", "Si 5.742 5.812 19.639", "Si 1.892 5.808 19.657", "Si 5.742 1.946 19.641", "Si 3.824 1.942 21.005", "Si -0.042 5.810 21.004", "Si 3.826 5.814 21.004", "Si -0.040 1.948 21.003", "Si -0.038 0.030 22.371", "Si 3.833 3.878 22.338", "Si 3.823 0.027 22.384", "Si -0.051 3.878 22.348", "Si 1.885 0.026 23.729", "Si 5.734 3.874 23.729", "Si 5.749 0.031 23.753", "Si 1.896 3.881 23.656", "Si 1.888 1.992 25.033", "Si 5.747 5.791 25.099", "Si 1.890 5.764 25.045", "Si 5.738 1.963 25.115", "Si 3.772 1.961 26.432", "Si -0.006 5.743 26.436", "Si 3.794 5.805 26.422", "Si 0.002 1.994 26.431", "Ge 0.042 0.018 27.733", "Ge 3.787 3.891 27.864", "Si 3.709 0.028 27.730", "Si 0.009 3.864 27.876", "Ge 1.902 -0.001 29.270", "Ge 5.769 3.858 29.280", "Tl 5.690 0.112 29.295", "Si 1.882 3.909 29.300", "Ge 1.930 1.975 30.695", "Ge 5.809 5.714 30.847", "Si 1.885 5.789 30.711", "Si 5.720 2.093 30.893", "Si 3.802 1.991 32.192", "Si 0.043 5.758 32.189", "Ge 3.795 5.815 32.159", "Ge 0.000 2.027 32.177", "Ge -0.040 0.024 33.550", "Ge 3.752 3.887 33.625", "Si 3.846 0.062 33.551", "Si 0.050 3.910 33.631", "Ge 1.925 0.021 34.968", "Ge 5.771 3.871 34.964", "Si 5.733 0.064 34.957", "Si 1.883 3.921 35.070", "Ge 1.928 1.966 36.409", "Ge 5.776 5.842 36.371", "Si 1.882 5.826 36.417", "Si 5.732 1.946 36.373", "Si 3.858 1.941 37.794", "Si -0.014 5.810 37.797", "Ge 3.818 5.851 37.794", "Ge -0.052 1.983 37.790", "Ge -0.057 0.026 39.204", "Ge 3.808 3.874 39.186", "Si 3.857 0.065 39.205", "Si -0.006 3.914 39.186", "Ge 1.922 0.024 40.593", "Ge 5.773 3.872 40.593", "Si 5.731 0.066 40.614", "Si 1.882 3.914 40.587", "Ge 1.923 1.993 41.994", "Ge 5.773 5.835 42.003", "Si 1.881 5.798 41.993", "Si 5.731 1.955 42.005", "Si 3.843 1.952 43.401", "Si -0.002 5.797 43.400", "Ge 3.802 5.838 43.400", "Ge -0.043 1.992 43.401", "Ge -0.045 0.022 44.802", "Ge 3.802 3.872 44.806", "Si 3.843 0.064 44.799", "Si -0.003 3.914 44.804", "Ge 1.923 0.022 46.206", "Ge 5.773 3.873 46.205", "Si 5.729 0.063 46.201", "Si 1.879 3.913 46.207", "Ge 1.920 1.990 47.609", "Ge 5.769 5.841 47.607", "Si 1.880 5.798 47.607", "Si 5.730 1.947 47.604", "Si 3.845 1.950 49.007", "Si -0.006 5.801 49.008", "Ge 3.801 5.835 49.011", "Ge -0.050 1.984 49.010", "Ge -0.044 0.019 50.419", "Ge 3.806 3.868 50.418", "Si 3.840 0.063 50.404", "Si -0.010 3.913 50.403", "Ge 1.929 0.024 51.821", "Ge 5.778 3.874 51.821", "Si 5.721 0.059 51.806", "Si 1.871 3.908 51.805", "Ge 1.914 1.997 53.221", "Ge 5.763 5.846 53.222", "Si 1.880 5.789 53.207", "Si 5.730 1.940 53.207", "Si 3.849 1.970 54.611", "Si -0.001 5.820 54.611", "Ge 3.791 5.804 54.626", "Ge -0.058 1.955 54.626"]}, "run_times": ["r²SCAN relaxation in our DFT code, 35 runs (160 to 320 atoms): 76 to 424 s each on 16 vCPUs (AMD EPYC).", "search of the dopant's sites with the learned potential PET-MAD (160 atoms): 412 s on 16 vCPUs (AMD EPYC).", "r²SCAN single point in our DFT code, 31 runs (2 to 160 atoms): 4 to 655 s each on 16 vCPUs (AMD EPYC).", "run in our DFT code that needed a larger machine, 7 runs (160 atoms): 284 to 747 s each on 60 vCPUs (AMD EPYC, Intel Xeon).", "r²SCAN single point in our DFT code, 7 runs (160 atoms): 287 to 749 s each on 60 vCPUs (AMD EPYC, Intel Xeon).", "HSE06 single point in our DFT code, 5 runs (160 atoms): 174 to 226 s each on 32 vCPUs (AMD EPYC).", "HSE06 single point in our DFT code, 7 runs (2 to 160 atoms): 7 to 168 s each on 16 vCPUs (AMD EPYC).", "r²SCAN single point in our DFT code, 4 runs (320 atoms): 284 to 391 s each on 32 vCPUs (AMD EPYC).", "r²SCAN band edges of a bulk crystal in our DFT code, 4 runs (2 to 8 atoms): 4 to 14 s each on 16 vCPUs (AMD EPYC).", "HSE06 band edges of a bulk crystal in our DFT code, 2 runs (2 to 8 atoms): 6 to 22 s each on 16 vCPUs (AMD EPYC)."]}